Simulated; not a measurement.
{"formula": "YPd8Cu4", "space_group": "I4/mmm", "property": "Bader charges", "method": {"name": "r²SCAN, with Bader's analysis of the density", "program": "our DFT code", "known_error": "In our tests on over 100 crystals, our DFT code's and VASP's mean charges of an element differed by 0.01 e in the median, and by about 0.3 e at most, in perchlorates, where our DFT code's match a calculation with all the electrons."}, "notes": ["Sites are numbered by element in the order of the structure's list, and are given only where an element's atoms differ by 0.05 e or more.", "A Bader charge is not an oxidation state: in a salt it's usually smaller, and in an alloy it also counts how the atoms share the space.", "Our own script averages the atoms' charges, and gives any maximum of the density on a bond between two like atoms of a non-metal or metalloid to those atoms.", "Electrons between the atoms, as in an electride, count as an atom's unless the density has a maximum there."], "structure": {"cell": {"a": 8.835, "c": 4.954}, "sites": [["Y", "2a", 0, 0, 0], ["Pd", "8i", 0.3468, 0, 0], ["Pd", "8j", 0.2825, 0.5, 0], ["Cu", "8f", 0.25, 0.25, 0.25]], "relaxed_in": "r²SCAN", "starting_structure": "a calculated one from the Alexandria database"}, "values": {"mean_charges_e": {"Y": 1.88, "Pd": -0.31, "Cu": 0.15}, "charges_of_unlike_sites_e": {"Pd1": -0.24, "Pd2": -0.38}, "mean_basin_volumes_Å3": {"Y": 14.7, "Pd": 16.7, "Cu": 11.3}}, "ground_state": {"method": "r²SCAN", "program": "our DFT code", "energy_above_hull_meV_per_atom": 13, "magnetic_order": "none"}, "run_times": {"this_property": ["Our DFT code, r²SCAN single point with Bader charges (13 atoms, 500 k-points): 35 s on 4 vCPUs (AMD EPYC)."]}}